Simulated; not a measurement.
{"formula": "CaGa2Se4", "space_group": "I422", "property": "point defect", "of": {"defect": "interstitial H"}, "method": {"name": "DD-RSH-CAM supercell at one k-point, with the atoms held where r²SCAN+rVV10 left them after a search in PBEsol, and corrected for its size", "program": "VASP 6.6.1, with our DFT code for the band gap and the permittivities, and pydefect 0.10.1 for the correction", "known_error": "Hydrogen's levels were 0.13 eV from measured ones on average in eight semiconductors."}, "notes": ["Charges from +1 to −3 were calculated, in a supercell of 56 atoms whose images lie 12.3 Å apart. There, at one mean-value k-point, away from Γ, VASP relaxed twelve defect structures with PBEsol, and then, with r²SCAN+rVV10, the best at each charge that the defect held. A relaxation stops, often at its first step in the second functional, once it is predicted to gain under 4 meV more in the first or 8 meV in the second, and that gain is counted. One that runs out of steps may have up to 50 meV left. The size correction (after Kumagai and Oba) uses a static permittivity of 11.6 to 18.2 by axis.", "Only its likeliest places were calculated, so a lower one may have been missed. Only the nearest neighbours are listed, so longer bonds may be left out.", "The remaining notes are on the crystal's structure and ground state.", "The gap in r²SCAN+rVV10 is typically 20 to 30% too narrow, by our tests."], "values": {"host_band_gap_eV": 3.12, "stable_charges": [1, -1], "transition_levels": [{"charges": "+1/-1", "above_valence_band_eV": 2.1, "below_conduction_band_eV": 1.02}]}, "structure": {"cell": {"a": 7.487, "c": 6.196}, "sites": [["Ca", "2a", 0, 0, 0], ["Ga", "4c", 0, 0.5, 0], ["Se", "8j", 0.1749, 0.6749, 0.25]], "relaxed_in": "r²SCAN+rVV10", "starting_structure": "a calculated one from the Alexandria database"}, "ground_state": {"method": "r²SCAN+rVV10", "program": "our DFT code", "energy_above_hull_meV_per_atom": 34, "magnetic_order": "none"}, "notes_on_the_results": {"notes": ["VASP then ran DD-RSH-CAM on five of the defect's structures and on the perfect cell, with the atoms held. Those are the states that were stable in r²SCAN or might become so, and the hybrid hasn't tested any other charge. The valence-band top is the perfect cell's highest level, moved by r²SCAN's step from its k-point to the true top, and the gap of 3.1 eV is DD-RSH-CAM's by our DFT code. DD-RSH-CAM's share of exact exchange falls from 100% at short range to 16% at long range, which is the inverse of the crystal's electronic permittivity, and is half way between at 0.4 Å.", "As the Fermi level rises through the gap, the defect's charge goes from +1 to −1. (+1/−1) lies 2.10 eV above the valence-band top and 1.02 eV below the conduction-band bottom. It takes more than one electron at once (negative U), and there the charge 0 lies 0.69 eV higher.", "Counting from the valence-band top, the study from r²SCAN+rVV10's energies, in HSE06's gap of 2.6 eV, has (+1/−1) at 1.70 eV. That puts (+1/−1) 0.92 eV below HSE06's conduction-band bottom.", "At a charge of +1, it has 1 Se at 1.49 Å. At a charge of −1, it has 2 Ca at 2.08 Å, and 2 Ca atoms have moved 1.0 Å towards it.", "The remaining notes are on the crystal's structure and ground state.", "The crystal lies 34 meV per atom above another structure of this formula, a measured one (COD 1537523) in space group Fddd."]}, "run_times": {"this_property": ["Our DFT code, r²SCAN DFPT permittivity and Born charges with their ground state (7 atoms, 5×5×5 k-mesh, further k-points of its own for the field's response): 17 s on 16 vCPUs (Intel Xeon).", "Our DFT code, RPA@r²SCAN dielectric matrix at one q-point with its ground state (7 atoms, 4 k-points, 724 empty bands, 150 eV screening cutoff): 21 s on 16 vCPUs (Intel Xeon).", "Our DFT code, DD-RSH-CAM single point (7 atoms, 45 k-points): 21 s on 16 vCPUs (Intel Xeon).", "Our DFT code, DD-RSH-CAM's screened stand-in single point with band energies (7 atoms, 45 k-points, bands at 6 k-points): 63 s on 16 vCPUs (Intel Xeon).", "Our DFT code, r²SCAN single point, 2 runs (7 atoms): 6 s (45 k-points) and 11 s (6×6×6 k-mesh) on 4 vCPUs (AMD EPYC).", "Our DFT code, r²SCAN single point with band energies, 4 runs (7 atoms): from 4 s (5×5×5 k-mesh, bands at 4 k-points) to 14 s (45 k-points, bands at 61 k-points) on 4 vCPUs (AMD EPYC), summing to 35 s.", "Our DFT code, HSE06 single point with band energies (7 atoms, 45 k-points, bands at 6 k-points): 69 s on 16 vCPUs (Intel Xeon).", "Our DFT code, r²SCAN DFPT Γ-point phonons, permittivity and Born charges with their ground state (7 atoms, 5×5×5 k-mesh, further k-points of its own for the field's response): 53 s on 16 vCPUs (Intel Xeon).", "pydefect, finite-size charge corrections, 25 runs: 2 to 3 s each on 4 vCPUs, summing to 58 s.", "Its runs, timed or not, include those on the perfect crystal, and the semilocal search for the defect's structures."]}}